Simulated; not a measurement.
{"material": "amorphous SiO₂/largely crystalline HfO₂ with an oxide layer of 75% B and 25% Li", "family": "dipole layers between amorphous silica and largely crystalline hafnia", "design": {"dopant": "Li", "codopant": "B", "share": 75}, "added_cations_1e14_per_cm2": {"B": 5.44, "Li": 1.81}, "method": "Learned potentials made this structure. NEP89 quenched the two films, and PET-MAD relaxed them, and then, with every mass set to 25 u, melted the middle of the stack at 5000 K, held it at 3200 K for 4.5 ps, cooled it to 1400 K in 9 ps and then to 100 K, and relaxed it. r²SCAN at 500 eV (PAW, Γ point, dipole correction) then relaxed it for up to 12 steps, towards 0.12 eV/Å. Atoms tagged 0 stayed where the potentials put them, and those tagged 2 moved as one body. The undoped stacks' and crystalline oxides' values were calculated beforehand in the DFT code, with the same PAW files. A threshold shift is the vacuum step of a blank, which is the same stack with a layer of HfO₂, less this stack's.", "check_against_measurements": "This method missed its check: for six elements, differences between mean shifts were 0.32 V off, where 0.25 was allowed and predicting no change gives 0.44. That supports a large change's direction, and not its size. The other quantities are unchecked. No measured shift was compared for B. No measured shift was compared for Li.", "limits": "There is no silicon channel, gate metal or fixed charge, and the layer was put at the interface by hand. The potentials have no explicit long-range electrostatics. PET-MAD's energies favour large dipoles more than r²SCAN's do, so it probably exaggerates differences between layers. The slab's free faces can set its gap. The melt's height is fixed by an assumed volume for each oxide, which the added thickness mostly repeats.", "note": "This is one small glass. Its step scatters from glass to glass by 0.6 to 1.2 V, depending on the layer, so only the mean of many is a prediction. A state's shares are as the DFT code divides it among the atoms, and another division would give other shares.", "zero_of_the_shifts": "The blank only adds HfO₂ to HfO₂, which should shift nothing, yet its vacuum step lies 0.26 ± 0.05 V from that of the stack with no layer, for an unknown cause. So the zero of these shifts is unsure by about that much, and those from the blank were mostly more negative than the measured ones.", "threshold_shift_of_all_cells_V": {"mean": -0.619, "standard_error": 0.096, "cells": 128, "mean_from_the_stack_with_no_layer": -0.355}, "r2SCAN": {"vacuum_step_hafnia_less_silica_eV": -1.288, "slab_gap_eV": 3.879, "highest_filled_state_shares": {"O": 0.94, "Si": 0.03, "Hf": 0.0, "Li": 0.02, "B": 0.0}, "lowest_empty_state_shares": {"O": 0.4, "Si": 0.0, "Hf": 0.6, "Li": 0.0, "B": 0.0}, "threshold_shift_V": -0.392, "largest_force_left_eV_per_angstrom": 0.11, "dopants": {"B": {"effective_coordination_number": 2.98, "oxygen_bond_angstrom": 1.378, "share_of_its_oxygens_on_Si": 0.12, "share_of_its_oxygens_on_Hf": 0.75}, "Li": {"effective_coordination_number": 2.13, "oxygen_bond_angstrom": 1.898, "share_of_its_oxygens_on_Si": 0.6, "share_of_its_oxygens_on_Hf": 0.6}}, "Si_O_Si_bridges": 45, "oxygens_on_one_Si": 6, "O_O_bonds": 0}, "structure_from_the_learned_potentials": {"cell_angstrom": [10.5, 10.5, 29.0], "elements": "O O Si O O Si O Si Si O O O Si O O O O O O O O O O Si O O O O O Si Si O Si Si O O O O Si O O O O Si Si O Si Si Si O O Si Si O Si O O O Si O O O Si O Si O O Si O O O Si O O Hf O O O Hf O Hf O O O O O O Hf O O Hf O O O O O Hf O Hf O Hf O Hf O Hf Hf O Hf Hf Hf O Hf O O Hf O O Hf O Hf O Hf O O O O O O O O Hf Hf O Hf O O O O Hf O Hf O O O O Li B B O B B O O O B O O O O O B Li", "tags": "101110010000011110111100011001100101111000100010100000101101001000011010121221211211122112111121122211222212222121212122112212211112111222211212111111111111111111", "positions_angstrom": [[7.024, 6.668, 11.471], [4.267, 9.809, 9.089], [2.104, 1.499, 11.628], [0.17, 2.616, 13.467], [0.61, 1.846, 11.087], [1.011, 0.326, 7.041], [6.202, 9.382, 7.168], [7.653, 0.203, 12.404], [4.406, 6.244, 7.51], [1.91, 1.123, 5.94], [3.037, 5.492, 7.901], [6.726, 3.792, 5.48], [10.164, 8.204, 6.929], [1.152, 6.498, 10.218], [9.223, 0.626, 12.405], [2.073, 0.273, 12.688], [8.744, 3.138, 11.75], [7.624, 4.59, 7.899], [1.89, 9.293, 10.597], [7.114, 0.352, 13.92], [2.714, 2.755, 12.482], [3.035, 1.129, 10.37], [8.337, 10.475, 8.159], [10.288, 6.881, 9.47], [7.386, 8.302, 9.207], [2.037, 4.08, 9.715], [7.566, 9.23, 11.722], [5.408, 3.419, 7.762], [9.9, 5.67, 8.464], [1.893, 9.231, 12.231], [6.458, 5.922, 12.819], [10.489, 1.35, 7.747], [3.357, 1.663, 6.467], [1.898, 5.239, 10.864], [8.288, 2.269, 6.827], [1.096, 4.708, 12.182], [3.293, 5.849, 11.463], [3.008, 6.239, 14.156], [7.779, 7.918, 10.765], [9.252, 4.658, 5.977], [2.946, 2.609, 7.748], [0.332, 9.541, 6.316], [3.203, 8.36, 12.529], [2.288, 4.052, 8.076], [7.985, 3.82, 6.508], [8.599, 2.178, 9.463], [7.631, 2.59, 10.696], [4.647, 9.438, 7.548], [2.779, 10.216, 9.595], [0.233, 6.815, 6.294], [1.908, 10.267, 8.266], [6.268, 4.406, 8.752], [8.918, 1.454, 8.065], [4.84, 5.424, 6.144], [1.476, 3.563, 13.292], [10.433, 8.205, 8.543], [0.67, 8.548, 13.032], [6.532, 3.663, 10.158], [7.622, 9.087, 7.822], [9.281, 7.317, 10.648], [4.16, 0.255, 6.694], [5.475, 5.844, 8.719], [9.902, 2.066, 12.17], [4.175, 7.852, 7.3], [10.364, 5.351, 6.932], [8.543, 8.26, 6.769], [1.026, 4.237, 7.075], [3.552, 6.818, 12.751], [5.118, 6.9, 13.144], [4.233, 2.712, 5.55], [6.896, 1.313, 11.412], [5.255, 3.833, 6.166], [5.447, 4.122, 15.979], [6.738, 0.79, 23.459], [1.5, 2.523, 19.396], [6.741, 4.29, 23.469], [1.487, 0.788, 23.46], [5.839, 6.155, 17.753], [2.782, 9.53, 23.091], [0.704, 10.261, 17.393], [7.034, 6.128, 19.405], [9.508, 2.538, 21.7], [6.004, 9.339, 17.8], [8.373, 0.636, 15.965], [2.198, 8.523, 17.354], [9.18, 7.79, 23.512], [6.786, 6.036, 21.508], [7.036, 2.736, 19.239], [0.36, 0.704, 19.814], [6.783, 9.54, 21.502], [1.753, 5.936, 19.424], [3.644, 9.472, 19.164], [2.971, 1.11, 19.268], [0.901, 5.647, 17.688], [6.787, 2.546, 21.506], [4.747, 7.781, 15.945], [9.344, 0.903, 17.676], [1.535, 6.034, 21.508], [2.785, 2.534, 23.093], [6.739, 7.791, 23.461], [4.936, 6.063, 15.179], [8.87, 9.138, 18.09], [8.034, 9.536, 23.086], [4.255, 9.532, 21.7], [0.121, 0.788, 21.986], [8.035, 2.536, 23.09], [5.706, 7.79, 19.868], [8.035, 6.037, 23.093], [2.784, 6.032, 23.095], [0.12, 7.787, 21.987], [3.928, 7.784, 23.518], [4.556, 7.982, 17.904], [3.933, 4.282, 23.52], [9.95, 4.742, 15.924], [5.369, 7.784, 21.99], [0.782, 7.787, 19.768], [4.257, 6.034, 21.707], [7.06, 9.525, 19.382], [1.486, 7.784, 23.463], [0.124, 4.287, 21.99], [0.368, 4.285, 19.849], [1.556, 9.572, 19.234], [9.179, 0.784, 23.511], [9.506, 9.538, 21.694], [7.974, 0.873, 19.256], [3.927, 0.779, 23.513], [1.537, 2.544, 21.506], [8.755, 6.583, 17.968], [6.394, 1.944, 15.508], [3.552, 6.461, 18.942], [1.398, 5.58, 15.711], [5.374, 4.286, 21.994], [5.617, 2.706, 17.734], [4.46, 4.611, 17.996], [2.825, 3.976, 19.007], [4.26, 2.536, 21.706], [1.533, 9.535, 21.504], [9.183, 4.285, 23.513], [5.369, 0.784, 21.988], [8.159, 4.424, 19.397], [9.679, 4.38, 17.83], [1.49, 4.287, 23.468], [5.865, 4.474, 12.665], [9.507, 6.037, 21.704], [5.317, 0.634, 19.812], [8.828, 6.031, 15.061], [7.322, 0.968, 15.166], [8.811, 7.836, 18.529], [0.277, 2.527, 17.814], [4.051, 0.28, 19.391], [5.905, 2.895, 16.347], [3.363, 5.445, 16.507], [8.247, 7.808, 19.831], [7.058, 6.114, 14.325], [1.349, 9.294, 16.61], [0.294, 7.05, 14.843], [5.636, 4.361, 19.805], [1.112, 9.241, 15.264], [8.33, 2.75, 17.637], [1.914, 3.933, 14.748], [0.682, 8.263, 14.395], [4.71, 3.248, 12.278]]}, "structure_after_r2SCAN": {"cell_angstrom": [10.5, 10.5, 29.0], "elements": "O O Si O O Si O Si Si O O O Si O O O O O O O O O O Si O O O O O Si Si O Si Si O O O O Si O O O O Si Si O Si Si Si O O Si Si O Si O O O Si O O O Si O Si O O Si O O O Si O O Hf O O O Hf O Hf O O O O O O Hf O O Hf O O O O O Hf O Hf O Hf O Hf O Hf Hf O Hf Hf Hf O Hf O O Hf O O Hf O Hf O Hf O O O O O O O O Hf Hf O Hf O O O O Hf O Hf O O O O Li B B O B B O O O B O O O O O B Li", "tags": "101110010000011110111100011001100101111000100010100000101101001000011010121221211211122112111121122211222212222121212122112212211112111222211212111111111111111111", "positions_angstrom": [[7.064, 6.607, 11.358], [4.267, 9.809, 9.089], [2.159, 1.525, 11.592], [0.241, 2.586, 13.461], [0.656, 1.856, 11.071], [1.011, 0.326, 7.041], [6.202, 9.382, 7.168], [7.71, 0.185, 12.377], [4.406, 6.244, 7.51], [1.91, 1.123, 5.94], [3.037, 5.492, 7.901], [6.726, 3.792, 5.48], [10.164, 8.204, 6.929], [1.158, 6.497, 10.205], [9.282, 0.603, 12.347], [2.187, 0.299, 12.648], [8.784, 3.122, 11.754], [7.624, 4.59, 7.899], [1.9, 9.32, 10.564], [7.21, 0.333, 13.9], [2.766, 2.778, 12.443], [3.067, 1.162, 10.32], [8.337, 10.475, 8.159], [10.288, 6.881, 9.47], [7.386, 8.302, 9.207], [2.042, 4.074, 9.71], [7.581, 9.202, 11.723], [5.408, 3.419, 7.762], [9.9, 5.67, 8.464], [1.984, 9.264, 12.183], [6.545, 5.884, 12.728], [10.489, 1.35, 7.747], [3.357, 1.663, 6.467], [1.908, 5.24, 10.847], [8.288, 2.269, 6.827], [1.116, 4.706, 12.17], [3.313, 5.852, 11.412], [3.089, 6.338, 14.087], [7.798, 7.91, 10.744], [9.252, 4.658, 5.977], [2.946, 2.609, 7.748], [0.332, 9.541, 6.316], [3.31, 8.397, 12.429], [2.288, 4.052, 8.076], [7.985, 3.82, 6.508], [8.599, 2.178, 9.463], [7.652, 2.594, 10.706], [4.647, 9.438, 7.548], [2.793, 10.241, 9.577], [0.233, 6.815, 6.294], [1.908, 10.267, 8.266], [6.268, 4.406, 8.752], [8.918, 1.454, 8.065], [4.84, 5.424, 6.144], [1.528, 3.561, 13.269], [10.433, 8.205, 8.543], [0.762, 8.584, 12.972], [6.554, 3.656, 10.147], [7.622, 9.087, 7.822], [9.313, 7.346, 10.656], [4.16, 0.255, 6.694], [5.475, 5.844, 8.719], [9.951, 2.056, 12.159], [4.175, 7.852, 7.3], [10.364, 5.351, 6.932], [8.543, 8.26, 6.769], [1.026, 4.237, 7.075], [3.628, 6.849, 12.66], [5.201, 6.867, 13.019], [4.233, 2.712, 5.55], [6.936, 1.297, 11.405], [5.255, 3.833, 6.166], [5.634, 4.201, 15.843], [7.051, 0.934, 23.296], [1.766, 2.665, 19.236], [7.054, 4.434, 23.306], [1.8, 0.932, 23.297], [6.084, 6.277, 17.571], [3.095, 9.675, 22.928], [0.974, 10.434, 17.25], [7.299, 6.264, 19.229], [9.821, 2.682, 21.537], [6.29, 9.464, 17.625], [8.593, 0.748, 15.834], [2.45, 8.682, 17.216], [9.492, 7.934, 23.349], [7.099, 6.181, 21.345], [7.298, 2.858, 19.09], [0.647, 0.852, 19.663], [7.096, 9.684, 21.339], [2.016, 6.082, 19.264], [3.935, 9.629, 18.998], [3.259, 1.265, 19.124], [1.116, 5.778, 17.558], [7.1, 2.691, 21.343], [4.922, 7.898, 15.793], [9.604, 1.042, 17.517], [1.848, 6.178, 21.345], [3.098, 2.678, 22.93], [7.052, 7.935, 23.298], [5.096, 6.159, 15.082], [9.141, 9.277, 17.92], [8.347, 9.681, 22.923], [4.568, 9.677, 21.537], [0.434, 0.932, 21.823], [8.348, 2.68, 22.927], [5.991, 7.929, 19.695], [8.348, 6.181, 22.93], [3.096, 6.176, 22.932], [0.433, 7.931, 21.824], [4.241, 7.928, 23.355], [4.826, 8.13, 17.751], [4.246, 4.426, 23.357], [10.141, 4.842, 15.787], [5.682, 7.928, 21.827], [1.059, 7.939, 19.608], [4.57, 6.179, 21.544], [7.338, 9.662, 19.213], [1.799, 7.928, 23.3], [0.437, 4.432, 21.827], [0.641, 4.419, 19.701], [1.846, 9.729, 19.084], [9.492, 0.929, 23.348], [9.819, 9.682, 21.531], [8.257, 1.004, 19.108], [4.24, 0.923, 23.35], [1.85, 2.688, 21.344], [8.981, 6.726, 17.778], [6.586, 2.023, 15.411], [3.816, 6.6, 18.785], [1.578, 5.686, 15.593], [5.687, 4.431, 21.831], [5.853, 2.819, 17.62], [4.708, 4.736, 17.868], [3.082, 4.123, 18.868], [4.572, 2.681, 21.543], [1.846, 9.679, 21.341], [9.496, 4.429, 23.351], [5.682, 0.929, 21.825], [8.418, 4.563, 19.244], [9.914, 4.497, 17.694], [1.803, 4.431, 23.305], [5.967, 4.428, 12.636], [9.82, 6.181, 21.541], [5.612, 0.773, 19.646], [8.981, 6.148, 14.955], [7.492, 1.025, 15.088], [9.075, 7.973, 18.356], [0.53, 2.67, 17.663], [4.339, 0.434, 19.234], [6.104, 2.985, 16.233], [3.558, 5.523, 16.39], [8.528, 7.938, 19.663], [7.188, 6.174, 14.197], [1.592, 9.447, 16.478], [0.418, 7.179, 14.84], [5.911, 4.511, 19.649], [1.321, 9.362, 15.142], [8.562, 2.873, 17.486], [2.047, 3.981, 14.682], [0.82, 8.362, 14.342], [4.764, 3.169, 12.494]]}, "run_times": ["melt and quench of 2 cells with the learned potential PET-MAD, 64 runs (162 atoms): 2,270 to 5,914 s each on 4 vCPUs (AMD EPYC, Intel Xeon).", "r²SCAN relaxation, 128 runs (162 atoms): 100 to 643 s each on 16 vCPUs (AMD EPYC, Intel Xeon).", "HSE06 single point, 4 runs (162 atoms): 391 to 588 s each on 16 vCPUs (AMD EPYC)."]}